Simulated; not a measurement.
{"formula": "Sr3LaCo2O8", "space_group": "Cm", "property": "surface energy and band edges", "of": {"face": "(1 1 0)", "terminations": ["half a plane of O, with SrO at 0.46 Å beneath it as cut", "half a plane of O, with O at 0.47 Å beneath it as cut"]}, "method": {"name": "r²SCAN+U (U = 2.3 eV on Co) on a slab", "program": "dft"}, "notes": ["The cut leaves half of one plane on each side, and a face that ends in a whole plane can have very different values.", "The slab's two sides differ, so its energy and stress are their means, and any pair of numbers is in the order of the terminations.", "In the slab, the orbitals that have a U started from the crystal's own filling. The free atoms were slightly shaken. The outer ions' other fillings weren't searched, and one may lie lower.", "The slab is bare and stoichiometric. A learned potential (PET-OMat) chose its cut and starting positions, from which r²SCAN+U relaxed it, with its middle held.", "The remaining notes are on the crystal's structure and ground state.", "The crystal's structure is within 0.1 Å of space group Amm2.", "In our tests on oxides, the gap in r²SCAN with a U missed measured ones by 0.5 eV on average, and was about as often too wide as too narrow.", "r²SCAN+U can choose the wrong magnetic order, or give one to a crystal that really has none.", "With a U, an order of the d orbitals can distort a crystal far more than it really does."], "caution": "Some of these results are doubtful; see the notes after them.", "values": {"mean_surface_energy_J_per_m2": null, "ionisation_energy_eV": null, "electron_affinity_eV": null}, "structure": {"cell": {"a": 12.52, "b": 5.41, "c": 5.368, "beta": 90.03}, "sites": [["Sr", "2a", 0, 0, 0], ["Sr", "2a", 0.2135, 0, 0.4996], ["Sr", "2a", 0.4974, 0, 0.4985], ["La", "2a", 0.7159, 0, 0.9978], ["Co", "2a", 0.3586, 0, 0.9995], ["Co", "2a", 0.8585, 0, 0.4996], ["O", "2a", 0.0116, 0, 0.4974], ["O", "2a", 0.1946, 0, 0.9984], ["O", "2a", 0.5277, 0, 0], ["O", "2a", 0.6997, 0, 0.5016], ["O", "4b", 0.3541, 0.256, 0.2484], ["O", "4b", 0.3556, 0.2558, 0.7499]], "relaxed_in": "r²SCAN+U (U = 2.3 eV on Co)", "starting_structure": "a calculated one from the Materials Project", "slab": {"atoms": 84, "thickness_A": 14.9, "surface_cell": {"a": 5.37, "b": 13.64, "gamma": 90.0}}}, "ground_state": {"method": "r²SCAN+U", "program": "dft", "energy_above_hull_meV_per_atom": 0, "magnetic_order": "antiferromagnetic", "kind_of_order_is_decided_in_this_method": false}, "notes_on_the_results": {"notes": ["The slab, or the cell that it's set against, may not have kept the crystal's state of spins and orbitals, since the slab has under a quarter of that cell's gap. So its figures are unreliable, and none is given as a value.", "The cut breaks 21.9 Sr–O (2.44 to 2.73 Å), 5.5 Co–O (1.88 to 1.93 Å) and 5.5 La–O (2.57 to 2.72 Å) bonds per nm², for the two new faces together.", "The remaining notes are on the crystal's structure and ground state.", "The crystal's relaxation began in space group Amm2 with 14 atoms in the primitive cell, and didn't keep that symmetry."], "on_the_method": {"known_error": "None applies, since it gives no value."}}, "run_times": {"this_property": ["The learned potential PET-OMat, first guess at the structure, which DFT may not use (28 atoms): 12 s on 4 vCPUs (AMD EPYC).", "The learned potential PET-OMat, screening and relaxations of candidate slabs, 4 runs: from 79 s (at most 96 atoms, 1 face) to 5.1 min (at most 200 atoms, 5 faces) on 16 vCPUs, summing to 12 min.", "r²SCAN+U single point, with its SCF unconverged, 2 runs (56 atoms, 36 k-points, spin-polarised, cell with vacuum): 39 to 57 min each on 16 vCPUs (AMD EPYC).", "r²SCAN+U single point, out of memory (56 atoms, 36 k-points, spin-polarised, cell with vacuum): 8 s on 16 vCPUs (AMD EPYC).", "r²SCAN+U single point, out of memory (140 atoms, 44 k-points, spin-polarised, cell with vacuum): 2.4 min on 32 vCPUs (Intel Xeon).", "r²SCAN+U single point, 10 runs (spin-polarised): from 54 s (28 atoms, 126 k-points) to 30 min (140 atoms, 18 k-points, cell with vacuum) on 16 vCPUs (AMD EPYC), summing to 75 min.", "r²SCAN+U single point, 4 runs (140 atoms, spin-polarised, cell with vacuum): from 39 min (18 k-points) to 1.9 h (44 k-points) on 32 vCPUs, summing to 4.2 h.", "r²SCAN+U relaxation in a fixed cell, 8 runs (spin-polarised): from 6.4 min (28 atoms, 126 k-points, 12 steps) to 18 min (84 atoms, 10 k-points, cell with vacuum, 12 steps) on 16 vCPUs, summing to 91 min.", "r²SCAN+U single point with band energies (28 atoms, 60 k-points, bands at 1 k-point, spin-polarised): 41 s on 16 vCPUs (AMD EPYC).", "r²SCAN+U single point with band energies (28 atoms, 18 k-points, bands at 1 k-point, spin-polarised): 57 s on 4 vCPUs (Intel Xeon).", "HSE06 single point with band energies (28 atoms, 18 k-points, bands at 6 k-points, spin-polarised): 3.4 min on 16 vCPUs (AMD EPYC).", "Together these used 211 vCPU-hours.", "These runs were for 6 cuts of its faces together."]}}